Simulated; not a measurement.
{"formula": "ScAsTe", "space_group": "Pnma", "property": "effective masses", "method": {"name": "r²SCAN without spin–orbit coupling or phonons, as the bare bands' conductivity masses, averaged over each edge's carriers at 300 K", "program": "The DFT code and BoltzTraP2 26.3.1", "known_error": "In our tests against HSE06 with spin–orbit coupling, r²SCAN's mean masses were 8% off for the electrons of 12 semiconductors and 13% off for the holes of nine, which were mostly too light."}, "notes": ["A carrier's mass is the harmonic mean over directions.", "The distance to the next band is the least at one k-point, among the states within 0.1 eV of the edge.", "Spin–orbit coupling on its heavy atoms can change the masses markedly.", "Coordinates of k are in the reciprocal axes of the conventional cell."], "caution": "The crystal's structure or ground state is in some doubt; see the notes after the results.", "values": {"electron_mass_mₑ": 0.4, "electron_masses_by_direction_mₑ": {"along a": 0.4, "along b": 0.4, "along c": 0.42}, "electron_density_of_states_mass_mₑ": 0.71, "effective_density_of_conduction_states_at_300_K_per_cm3": 1.5e+19, "conduction_bottom_at": "zone-boundary point k = (0.5, 0, 0.5)", "distance_to_the_next_conduction_band_eV": 0.0, "hole_mass_mₑ": 0.39, "hole_masses_by_direction_mₑ": {"along a": 0.24, "along b": 0.35, "along c": 1.5}, "hole_density_of_states_mass_mₑ": 1.1, "effective_density_of_valence_states_at_300_K_per_cm3": 3e+19, "valence_top_at": "near k = (0.3, 0, 0)", "distance_to_the_next_valence_band_eV": 0.0}, "structure": {"cell": {"a": 7.244, "b": 3.924, "c": 9.496}, "sites": [["Sc", "4c", 0.2366, 0.25, 0.1586], ["As", "4c", 0.1012, 0.25, 0.4589], ["Te", "4c", 0.0787, 0.25, 0.8505]], "relaxed_in": "r²SCAN", "starting_structure": "a calculated one from the Alexandria database"}, "ground_state": {"method": "r²SCAN", "program": "dft", "energy_above_hull_meV_per_atom": 53, "magnetic_order": "none"}, "notes_on_the_results": {"notes": ["Two bands meet at the conduction bottom.", "The remaining notes are on the crystal's structure and ground state.", "In r²SCAN, a gap as narrow as this crystal's is often half the real one, or less."]}, "run_times": {"this_property": ["r²SCAN single point with band energies, 2 runs (12 atoms, 96 k-points): 10 s (bands at 1 k-point) and 24 s (bands at 46 k-points) on 4 vCPUs (AMD EPYC).", "r²SCAN single point with band energies, 5 runs (12 atoms, 96 k-points): from 13 s (bands at 185 k-points) to 21 s (bands at 320 k-points) on 16 vCPUs (AMD EPYC), summing to 81 s.", "BoltzTraP2, band interpolation and Boltzmann transport (12 atoms, 6 bands, 702 irreducible k-points): 26 s on 4 vCPUs (AMD EPYC).", "Together these used 26 vCPU-minutes."]}}